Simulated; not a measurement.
{"formula": "C6H8Cl2N2O2Zn", "space_group": "Pc", "property": "Seebeck coefficient against doping and temperature", "of": {"carriers": "holes"}, "method": {"name": "Boltzmann equation at a constant relaxation time, on r²SCAN's bands with spin–orbit coupling and without rVV10", "program": "The DFT code and BoltzTraP2 26.3.1", "known_error": "In our only tests with gaps over 1 eV in r²SCAN, on three oxides and TiCoSb, whose gaps reach 2.2 eV, it fell short of all 14 measured coefficients, typically by a third. Our checks add no k-points between the lines that a note describes, so a value can occasionally be off by several times what they show, above all where many bands cross near an edge, as in a supercell."}, "notes": ["Each mass is that of one parabolic band with as many holes and the same conductivity or Seebeck coefficient.", "The values without an axis are for grains of all orientations side by side. In so low a symmetry the axes are the conductivity's principal ones, which are found anew at each doping and temperature.", "While one sign of carrier conducts, the coefficient depends on how the relaxation time changes with energy, and not on its length. The second set of values has scattering in proportion to the density of states, which in doped crystals missed measurements by more, nearly always falling short, and sometimes had the wrong sign.", "The highest power factor is sought among the dopings of 10¹⁷ to 10²¹ per cm³ that give the coefficient the carriers' own sign, and leave the Fermi level within 0.5 eV of the gap.", "Doping only moves the Fermi level in the static crystal's bands, which is crude at 10²¹ per cm³. Phonon drag and polarons are left out, and whether the crystal can be so doped or so heated isn't calculated.", "The remaining notes are on the crystal's structure and ground state.", "The gap in r²SCAN+rVV10 is typically 20 to 30% too narrow, by our tests."], "caution": "Some of these results are doubtful; see the notes after them.", "structure": {"cell": {"a": 4.815, "b": 10.34, "c": 9.874, "beta": 102.95}, "sites": [["N", "2a", 0, 0.2068, 0], ["N", "2a", 0.1924, 0.2624, 0.8311], ["H", "2a", 0.1302, 0.0075, 1.0164], ["H", "2a", 0.1844, 0.2917, 0.6216], ["H", "2a", 0.1778, 0.4347, 0.7218], ["H", "2a", 0.375, 0.0794, 0.7973], ["H", "2a", 0.4985, 0.3455, 0.7381], ["H", "2a", 0.7279, 0.3019, 0.1034], ["H", "2a", 0.7382, 0.1319, 0.1221], ["H", "2a", 0.9632, 0.4026, 0.925], ["Zn", "2a", 0.6305, 0.2623, 0.4254], ["C", "2a", 0.0408, 0.3053, 0.9188], ["C", "2a", 0.0863, 0.231, 0.255], ["C", "2a", 0.1339, 0.0986, 0.9641], ["C", "2a", 0.2541, 0.1336, 0.8575], ["C", "2a", 0.2682, 0.3386, 0.7208], ["C", "2a", 0.8682, 0.2177, 0.118], ["O", "2a", 0.3463, 0.2253, 0.2516], ["O", "2a", 0.9984, 0.2466, 0.3641], ["Cl", "2a", 0.5908, 0.4657, 0.4918], ["Cl", "2a", 0.6743, 0.1135, 0.591]], "relaxed_in": "r²SCAN+rVV10", "starting_structure": "a measured one from the Crystallography Open Database"}, "values": {"net_doping_per_cm3": [1e+18, 1e+19, 1e+20, 1e+21], "seebeck_coefficient_microvolt_per_K": {"300 K": [748, 549, 351, 152], "600 K": [773, 575, 376, 170], "900 K": [781, 582, 383, 177]}, "seebeck_coefficient_with_scattering_by_density_of_states_microvolt_per_K": {"300 K": [724, 526, 331, 150], "600 K": [775, 576, 378, 176], "900 K": [785, 586, 387, 182]}, "seebeck_coefficient_by_axis_microvolt_per_K": {"best conducting": {"300 K": [766, 568, 369, 165], "600 K": [779, 580, 381, 173], "900 K": [783, 584, 385, 178]}, "second": {"300 K": [729, 530, 332, 135], "600 K": [762, 564, 365, 160], "900 K": [774, 575, 376, 170]}, "third": {"300 K": [745, 547, 349, 155], "600 K": [781, 583, 384, 180], "900 K": [792, 593, 394, 190]}}, "conductivity_over_relaxation_time_1e18_per_ohm_m_s": {"300 K": [0.0046, 0.046, 0.45, 4.2], "600 K": [0.0034, 0.034, 0.34, 3.1], "900 K": [0.0025, 0.025, 0.25, 2.3]}, "conductivity_over_relaxation_time_by_axis_1e18_per_ohm_m_s": {"best conducting": {"300 K": [0.006, 0.06, 0.6, 6.1], "600 K": [0.0049, 0.049, 0.49, 4.6], "900 K": [0.0037, 0.037, 0.37, 3.4]}, "second": {"300 K": [0.0057, 0.057, 0.56, 4.8], "600 K": [0.0037, 0.037, 0.37, 3.2], "900 K": [0.0027, 0.027, 0.26, 2.3]}, "third": {"300 K": [0.0021, 0.021, 0.2, 1.9], "600 K": [0.0016, 0.016, 0.15, 1.4], "900 K": [0.0012, 0.012, 0.12, 1.1]}}, "fermi_level_below_the_valence_band_top_eV": {"300 K": [-0.17, -0.11, -0.05, 0.03], "600 K": [-0.38, -0.26, -0.14, -0.01], "900 K": [-0.61, -0.43, -0.25, -0.06]}, "conductivity_mass_in_electron_masses": {"300 K": [6.1, 6.2, 6.2, 6.7], "600 K": [8.3, 8.3, 8.4, 9.2], "900 K": [11, 11, 11, 12]}, "seebeck_mass_in_electron_masses": {"300 K": [7.2, 7.2, 7.1, 6.2], "600 K": [4.4, 4.4, 4.3, 3.7], "900 K": [3.1, 3.1, 3.0, 2.6]}, "highest_power_factor_over_relaxation_time_1e10_W_per_m_K2_s": {"300 K": 10, "600 K": 9.2, "900 K": 7.3}, "doping_at_that_power_factor_per_cm3": {"300 K": 7e+20, "600 K": 7e+20, "900 K": 8e+20}, "seebeck_coefficient_at_that_power_factor_microvolt_per_K": {"300 K": 186, "600 K": 198, "900 K": 202}, "gap_of_these_bands_eV": 4.87}, "ground_state": {"method": "r²SCAN+rVV10", "program": "dft", "energy_above_hull_meV_per_atom": 198, "magnetic_order": "none"}, "notes_on_the_results": {"notes": ["The holes are so heavy that they may hop rather than move in bands, which the calculation assumes.", "The bands have a gap of 4.87 eV, against a gap of 4.87 eV without spin–orbit coupling.", "Within 0.3 eV of their top, the valence bands have maxima at the zone-boundary point k = (0.5, 0, −0.5) (one valley, shared by 2 bands). Here k is in the reciprocal axes of the conventional cell. Valleys with a barrier of under 15 meV between them count as one. Where two bands cross, the interpolation can make the crossing look like a valley.", "The sums count the calculated bands' states within 1.2 eV of the band edges, with BoltzTraP2's limit on the Fermi function's argument (fd._FD_XMAX) set to 60. For the second set, our script finds the mean squared velocity at each energy in bins of 0.005 meV, on up to eight randomly shifted k-meshes.", "BoltzTraP2 interpolated the bands from 238 k-points that symmetry leaves distinct, and misses further points near the edges by about 1 meV. The crystal's lattice planes lie up to 10.3 Å apart, so each k-point near a band edge was put on a line of 12 across the zone, at right angles to those planes. As a check, the sums were repeated with lines of half as many, and with a Fourier series that is smoother from one line to the next, each time with other random shifts. That changes the given tables of Seebeck coefficients and conductivities by 1% or less, with a coefficient's size taken as at least 86 μV/K and at most 500.", "The remaining notes are on the crystal's structure and ground state.", "Its volume ends 5% smaller than in the measured structure from which it began. The calculation leaves out thermal and zero-point expansion."]}, "run_times": {"this_property": ["r²SCAN single point (42 atoms, 24 k-points): 25 s on 4 vCPUs (AMD EPYC).", "r²SCAN single point (42 atoms, 84 k-points): 22 s on 16 vCPUs (AMD EPYC).", "r²SCAN single point with band energies, 3 runs (42 atoms, 24 k-points): from 11 s (bands at 11 k-points) to 36 s (bands at 73 k-points) on 16 vCPUs (AMD EPYC), summing to 64 s.", "r²SCAN+SOC single point with band energies, 2 runs (42 atoms, 24 k-points): 76 s (bands at 30 k-points) and 2.1 min (bands at 63 k-points) on 16 vCPUs (Intel Xeon).", "r²SCAN+SOC single point with band energies (42 atoms, 24 k-points, bands at 179 k-points): 2.6 min on 16 vCPUs (Intel Xeon).", "BoltzTraP2, band interpolation and Boltzmann transport, 3 runs (42 atoms, 42 bands): from 22 s (124 irreducible k-points) to 29 s (238 irreducible k-points) on 4 vCPUs (AMD EPYC), summing to 73 s.", "BoltzTraP2, band interpolation and search for valleys (42 atoms, 42 bands, 65 irreducible k-points): 1 s on 4 vCPUs (AMD EPYC).", "Together these used 2.1 vCPU-hours."]}}